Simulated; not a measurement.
{"formula": "RbK2PuF6", "space_group": "P2_1/c", "property": "magnetic ground state among collinear orders", "method": {"name": "r²SCAN", "program": "dft", "known_error": "On compounds of Ce, Yb and the actinides in our tests, it told rightly whether a magnet has a net moment or is an antiferromagnet in 29 of 41, and gave moments to 30 of 43 that have no magnetic order."}, "notes": ["The moments are spins alone, and a site's is that within a sphere whose radius is about 0.4 of its atom's shortest bond.", "The values with spin–orbit coupling rest on a further run, with no atom moved and the spins started along c. All the others leave it out. A small change in an actinide's spin doesn't show that the coupling matters little.", "A partly filled 5f shell has several states in r²SCAN, and a calculation can end in one that is up to 0.1 eV per atom above the lowest, with another gap and another ranking of the magnetic orders.", "The moments on plutonium are the spins alone, without the orbital moment, which opposes the spin and is usually as large or larger. The real moments on plutonium, and their order, may be quite different, or they may vanish. With five 5f electrons plutonium's real moment is about 1 μB at most, and with six it is zero, so a larger spin here doesn't mean a larger real moment.", "r²SCAN puts the filled 5f levels of plutonium too high and the empty ones too low, so the real gap may be much wider than r²SCAN's, as it was by 1.5 to 2 eV in our tests of three dioxides.", "With spin–orbit coupling a gap in r²SCAN is usually too narrow, so it needn't be nearer the real one than the gap without."], "caution": "Some of these results are doubtful; see the notes after them.", "values": {"magnetic_order": "ferromagnetic", "kind_of_order_is_decided_in_this_method": false, "net_moment_μB_per_formula_unit": 5.0, "magnetisation_T": 0.28, "site_moments_μB": {"Pu": 4.36}, "with_spin_orbit": {"sizes_of_spin_moments_μB": {"Pu": 4.21}, "net_spin_moment_μB_per_formula_unit": 4.86}, "without_it_on_the_same_k_points": {"sizes_of_spin_moments_μB": {"Pu": 4.36}, "net_spin_moment_μB_per_formula_unit": 5.0}, "list_of_orders": [{"order": "spins opposed in half of the Pu–Pu pairs at 6.50 Å, all at 6.56 Å and all at 6.81 Å", "energy_meV_per_magnetic_atom": 0.0}, {"order": "parallel spins", "energy_meV_per_magnetic_atom": 0}, {"order": "spins opposed in half of the Pu–Pu pairs at 6.50 Å, none at 6.56 Å and all at 6.81 Å", "energy_meV_per_magnetic_atom": 0.0}, {"order": "spins opposed in half of the Pu–Pu pairs at 6.50 Å, all at 6.56 Å and none at 6.81 Å", "energy_meV_per_magnetic_atom": 0.1}, {"order": "spins opposed in all of the Pu–Pu pairs at 6.50 Å, none at 6.56 Å and none at 6.81 Å", "energy_meV_per_magnetic_atom": 0.1}]}, "structure": {"cell": {"a": 6.556, "b": 6.809, "c": 11.072, "beta": 123.98}, "sites": [["Rb", "2a", 0, 0, 0], ["K", "4e", 0.2131, 0.044, 0.7254], ["Pu", "2d", 0.5, 0, 0.5], ["F", "4e", 0.1693, 0.1575, 0.4694], ["F", "4e", 0.2236, 0.7395, 0.3945], ["F", "4e", 0.4182, 0.1042, 0.2815]], "relaxed_in": "r²SCAN", "starting_structure": "a calculated one from the Alexandria database"}, "ground_state": {"method": "r²SCAN", "program": "dft", "energy_above_hull_meV_per_atom": 43}, "notes_on_the_results": {"notes": ["By their coarse meshes of k-points, the list's energies can be several meV off.", "The lowest orders that were compared lie within 1 meV per magnetic atom of each other, so in this method the crystal would order only below about 10 K, if at all, unless other pairs of spins couple more strongly.", "The magnetic order is undecided, since the lowest states are too close to rank with confidence. One of them has opposed spins and no net moment, and the values are for another.", "This is the lowest state found from eight collinear starts. The list's distances and energies, per Pu, are from rougher runs with fewer k-points, on the structure relaxed from parallel spins. The list leaves out further states, from +0.1 up."]}}